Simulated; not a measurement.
{"formula": "Li3NiOF3", "space_group": "P4/mmm", "property": "electric field gradients and quadrupole couplings", "method": {"name": "r²SCAN+U (U = 2.4 eV on Ni)", "program": "our DFT code", "known_error": "In our tests on 74 crystals, none a known magnet or with a U, 83 quadrupole couplings lay typically 10% from the measured ones, but small ones can be far off, and in four salts with nearly degenerate d orbitals Fe's Mössbauer splittings were mostly 1.6 to 3 times too large."}, "notes": ["The gradients are for atoms at rest. Vzz is the tensor's principal value of largest size. A coupling is the size of eQVzz/h, for the isotope's tabulated quadrupole moment Q (Stone, IAEA, INDC(NDS)-0833, 2021). A site's number counts its element's sites in the structure's order.", "The gradient at Ni is less sure than the known error says. In our repeats of gradients over 0.3 × 10²¹ V/m² that passed our other checks, our DFT code's and VASP's sizes differed by over a quarter at 17 of 48 sites of Ni and 12 of 44 of Ir, against 4% of all others.", "The gradients are those of the magnetic state, whose order, uneven filling of the orbitals or slight distortion can give a site a gradient or an asymmetry that the structure's symmetry forbids. Where it makes a site's atoms differ, the largest is given. An NQR line leaves out the hyperfine field of that order, which would split it.", "The remaining notes are on the crystal's structure and ground state.", "In our tests on five chlorides and bromides, the gap in r²SCAN with a U was up to 1.5 eV too narrow. We have tested no fluoride, whose gap may be several eV too narrow.", "r²SCAN+U can choose the wrong magnetic order, or give one to a crystal that really has none."], "caution": "The crystal's structure or ground state is in some doubt; see the notes after the results.", "values": {"sites": {"Li1": {"Vzz_1e21_V_per_m2": 0.005, "asymmetry": 0.15, "Vzz_axis": "along c (towards a neighbouring F)", "isotope": "7Li", "quadrupole_coupling_size_MHz": 0.0053, "highest_NQR_line_MHz": 0.0027}, "Li2": {"Vzz_1e21_V_per_m2": -0.122, "asymmetry": 0.0, "Vzz_axis": "along c (along its bonds to F and O)", "isotope": "7Li", "quadrupole_coupling_size_MHz": 0.118, "highest_NQR_line_MHz": 0.059}, "Ni": {"Vzz_1e21_V_per_m2": 10.3, "asymmetry": 0.01, "isotope": "61Ni", "quadrupole_coupling_size_MHz": 40.3, "highest_NQR_line_MHz": 20.2}, "O": {"Vzz_1e21_V_per_m2": -6.56, "asymmetry": 0.05, "isotope": "17O", "quadrupole_coupling_size_MHz": 4.06, "highest_NQR_line_MHz": 1.22}, "F1": {"Vzz_1e21_V_per_m2": -0.043, "asymmetry": 0.4}, "F2": {"Vzz_1e21_V_per_m2": 2.71, "asymmetry": 0.01}}}, "structure": {"cell": {"a": 2.872, "c": 8.172}, "sites": [["Li", "1a", 0, 0, 0], ["Li", "2h", 0.5, 0.5, 0.2479], ["Ni", "1b", 0, 0, 0.5], ["O", "1d", 0.5, 0.5, 0.5], ["F", "1c", 0.5, 0.5, 0], ["F", "2g", 0, 0, 0.2397]], "relaxed_in": "r²SCAN+U (U = 2.4 eV on Ni)", "starting_structure": "a calculated one from the Materials Project"}, "ground_state": {"method": "r²SCAN+U", "program": "our DFT code", "energy_above_hull_meV_per_atom": 55, "magnetic_order": "antiferromagnetic"}, "notes_on_the_results": {"notes": ["The remaining notes are on the crystal's structure and ground state.", "Learned potentials relaxed some other structures of this formula and put them higher, and DFT didn't calculate them, so one may still be lower."]}, "run_times": {"this_property": ["Our DFT code, r²SCAN+U single point with electric field gradients (16 atoms, 320 k-points, spin-polarised): 24 s on 16 vCPUs (Intel Xeon)."]}}